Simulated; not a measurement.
{"formula": "MgGa2Te3Se", "space_group": "P1", "property": "second-order optical susceptibility", "method": {"name": "r²SCAN perturbation theory to third order, for the electrons at low frequency with the ions held, on the structure from r²SCAN+rVV10", "program": "The DFT code, with our own scripts for the figures over directions", "known_error": "In our tests on 17 crystals with gaps over 1.5 eV in r²SCAN, a main entry was typically 15% from the one measured with infrared light and at worst 3 times it, in NaNO₂, and small entries were far rougher."}, "notes": ["The response has local fields but no excitons, and keeps r²SCAN's own gap, which is about 1.9 eV on its k-mesh, though a mesh can miss the band edges.", "d is half of χ⁽²⁾, in Voigt's notation with x along a and y in the plane of a and b. Symmetry, and Kleinman's at low frequency, gives the entries that aren't listed, and all change sign in the inverted crystal.", "A powder's d is Kurtz and Perry's root mean square over orientations, which ignores phase matching. The largest d is a size, without its sign.", "The values leave out spin–orbit coupling.", "The remaining notes are on the crystal's structure and ground state.", "The gap in r²SCAN+rVV10 is typically 20 to 30% too narrow, by our tests.", "With spin–orbit coupling a gap in r²SCAN+rVV10 is usually too narrow, so it needn't be nearer the real one than the gap without."], "values": {"powder_d_pm_per_V": 51.8, "largest_d_with_pump_and_harmonic_polarised_alike_pm_per_V": 81.2, "light_polarised_for_that_d": "at θ = 53° from z and φ = 53° from x", "d_pm_per_V": {"d14": -57.8, "d32": -16.5, "d31": 14.1, "d13": -11.7, "d22": -8.47, "d11": -7.69, "d16": 6.97, "d23": -4.66, "d12": -3.84, "d33": 2.54}, "refractive_indices_for_light_polarised": {"at θ = 71° from z and φ = −61° from x": 2.654, "at θ = 85° from z and φ = 30° from x": 2.702, "at θ = 20° from z and φ = 134° from x": 2.766}, "miller_ratio_pm_per_V": 0.204}, "structure": {"cell": {"a": 6.035, "b": 6.106, "c": 7.112, "alpha": 115.06, "beta": 113.86, "gamma": 91.01}, "sites": [["Mg", "1a", 0, 0, 0], ["Ga", "1a", 0.5273, 0.5286, 0.0087], ["Ga", "1a", 0.7612, 0.2862, 0.5197], ["Te", "1a", 0.1496, 0.1425, 0.7354], ["Te", "1a", 0.4024, 0.8855, 0.2875], ["Te", "1a", 0.9106, 0.4336, 0.2848], ["Se", "1a", 0.621, 0.6266, 0.7463]], "relaxed_in": "r²SCAN+rVV10", "starting_structure": "a calculated one from the Open Quantum Materials Database"}, "ground_state": {"method": "r²SCAN+rVV10", "program": "dft", "energy_above_hull_meV_per_atom": 43, "magnetic_order": "none"}, "notes_on_the_results": {"notes": ["Miller's ratio is the powder's d over the cube of the mean linear susceptibility. The run bounds its own numerical error at 0.11 pm/V in an entry of d."]}, "run_times": {"this_property": ["r²SCAN DFPT Raman tensors and χ⁽²⁾ with their ground state (7 atoms, 4×4×4 k-mesh, 336-point k-mesh for the density and further k-points of its own for the field's response): 12 min on 16 vCPUs (Intel Xeon)."]}}